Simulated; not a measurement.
{"formula": "BaSnO3", "space_group": "Pm-3m", "property": "relaxed structure and ground state", "method": {"name": "B3LYP", "program": "dft", "in_general": "The crystal is relaxed with density functional theory in a plane-wave PAW code, using B3LYP, a hybrid functional that was fitted to molecules, with a fifth of exact exchange, with spin. DFT starts from a learned potential's guess (PET-MAD or PET-OMat) where that lies near the starting structure, and from the starting structure too where the guess goes far. A few collinear magnetic orders are tried wherever a moment survives, and the relaxation keeps the starting symmetry unless such an order lowers it. All this is at 0 K, for perfectly ordered crystals, without zero-point energy, spin–orbit coupling, a Hubbard U or long-range dispersion forces. Here r²SCAN relaxes each crystal first and searches its magnetic orders. B3LYP then relaxes it again on a coarser k-mesh, and its energy is corrected to the usual mesh by the change that r²SCAN shows between the two. In HSE06, where we tested it, that leaves an error of about 2 meV per atom in an insulator, and up to 20 in a metal. Where both functionals give a crystal no moments and a gap of over 0.15 eV, and r²SCAN shows that the coarser mesh displaces its structure, that is corrected in the same way."}, "values": {"volume_Å3_per_atom": 14.48, "density_g_per_cm3": 6.97, "formation_energy_eV_per_atom": -2.283, "band_gap_eV": 2.37, "least_direct_gap_eV": 2.81, "magnetic_order": "none"}, "structure": {"cell": {"a": 4.168}, "sites": [["Ba", "1a", 0, 0, 0], ["Sn", "1b", 0.5, 0.5, 0.5], ["O", "3c", 0, 0.5, 0.5]], "relaxed_in": "B3LYP", "starting_structure": "a measured one from the Crystallography Open Database", "before_relaxation": {"space_group": "Pm-3m", "cell": {"a": 4.108}, "sites": [["Ba", "1a", 0, 0, 0], ["Sn", "1b", 0.5, 0.5, 0.5], ["O", "3c", 0, 0.5, 0.5]]}}, "measured": ["Measured at an unlisted temperature: a = 4.108 Å (Megaw, Proceedings of the Physical Society, London 58, 133, 1946; COD 1538370). Cells that old were often given in kX units, and so may be 0.2% too short. The relaxed volume is 4.5% larger."], "notes_on_the_results": {"notes": ["Relaxed BaSnO₃: space group Pm-3m, 5 atoms in the primitive cell, 14.48 Å³ per atom, 6.97 g/cm³", "Neighbours: Ba has 12 O at 2.95 Å [BaO₁₂ cuboctahedron]. Sn has 6 O at 2.08 Å [SnO₆ octahedron]. O has 2 Sn at 2.08 Å (180° apart) and 4 Ba at 2.95 Å. The shortest Ba–Sn distance is 3.61 Å.", "Formation energy: −2.283 eV per atom, from bcc Ba (space group Im-3m), grey Sn (space group Fd-3m) and O₂ molecules.", "Magnetism: no moments.", "r²SCAN had relaxed the crystal to 14.10 Å³ per atom.", "Band gap (B3LYP): 2.37 eV, indirect, from R to Γ. The least direct gap is 2.81 eV, at Γ. On this structure r²SCAN's gap is 1.23 eV, and its least direct gap is 1.71 eV."]}, "run_times": {"this_calculation": ["r²SCAN single point, 4 runs (5 atoms): from 2 s (5×5×5 k-mesh) to 17 s (128 k-points, spin-polarised) on 4 vCPUs (Intel Xeon), summing to 25 s.", "r²SCAN relaxation (5 atoms, 128 k-points, 3 steps): 4 s on 4 vCPUs (Intel Xeon).", "B3LYP relaxation (5 atoms, 5×5×5 k-mesh, 4 steps): 83 s on 16 vCPUs (Intel Xeon).", "r²SCAN single point with band energies, 2 runs (5 atoms, 128 k-points): 7 s (bands at 49 k-points) and 8 s (bands at 4 k-points) on 4 vCPUs (Intel Xeon).", "B3LYP single point (5 atoms, 256 k-points): 7 s on 16 vCPUs (Intel Xeon).", "Together these used 27 vCPU-minutes."]}}